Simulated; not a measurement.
{"formula": "YRu2", "space_group": "P6_3/mmc", "property": "phonon-limited electrical resistivity", "method": {"name": "An attempt at harmonic phonons and their coupling to the electrons by linear response in r²SCAN, without spin–orbit coupling, and then at the Boltzmann equation, whose result our own script scales to the converged plasma energy", "program": "dft", "known_error": "In our tests, several metals that have been made had an imaginary phonon in PBEsol, and of the 48 that didn't, three had one in r²SCAN."}, "notes": ["The DFT code relaxed the crystal again in r²SCAN, where its volume is the same. Linear response gave its harmonic phonons and their coupling to the electrons, on a mesh that stands for a supercell 16 Å wide. The electrons' smearing of 0.4 eV, with which the phonons were calculated, can hide a weak charge-density wave. For the sums over the Fermi surface, the phonons and their coupling were interpolated onto a much denser mesh."], "caution": "The crystal's structure or ground state is in some doubt; see the notes after the results.", "structure": {"cell": {"a": 5.223, "c": 8.951}, "sites": [["Y", "4f", "1/3", "2/3", 0.0677], ["Ru", "2a", 0, 0, 0], ["Ru", "6h", 0.8296, 0.6592, 0.25]], "relaxed_in": "r²SCAN", "starting_structure": "a calculated one from the Materials Project"}, "values": {"resistivity_300K_microohm_cm": null}, "ground_state": {"method": "r²SCAN", "program": "dft", "energy_above_hull_meV_per_atom": 0, "magnetic_order": "ferromagnetic", "kind_of_order_is_decided_in_this_method": false}, "notes_on_the_results": {"notes": ["No value is given. The ground state has moments, which a run in PBEsol didn't keep, and this calculation is of the crystal without them.", "Its phonons are real at the calculated wavevectors but come out imaginary between them, as they do in a crystal that is nearly unstable, or on a mesh that is too coarse. There were 2 runs, in which the phonons' mesh, the k-points and the Fermi surface's mesh stood for supercells of the following widths. At 16, 31 and 94 Å, a calculated phonon was imaginary, at 1.4i meV, and λ was 1.05. At 16, 47 and 94 Å, some phonons came out imaginary between the calculated wavevectors, and λ was 1.07. No larger mesh was tried, by our limits on a calculation's memory and time. The run's numbers follow all the same. They may be far off.", "By the Boltzmann equation, phonons give a perfect crystal 68.6 μΩ cm at 300 K, as the inverse of its mean conductivity. It is 78.7 in the plane of a and b, and 54.7 along c.", "Carriers, in r²SCAN: a plasma energy of 4.02 eV, 1.04 states per eV per atom at the Fermi level, and a root mean square speed of 0.32 × 10⁶ m/s. The plasma energy is a root mean square over directions. It is 3.73 in the plane of a and b, and 4.54 along c.", "Scattering: λ = 1.07, and λ_tr = 0.98 with each collision counted by how much it turns the current. Half of λ_tr comes from phonons under 13.1 meV. The lifetime, by Drude's formula, is 4.41 fs.", "In μΩ cm, the resistivity is 1207 λ_tr over the square of the plasma energy in eV, times 0.97 for how fully 300 K excites the phonons, and times 0.96 for the rest: the current favours the states that scatter least, and the bands change within kT of the Fermi level. With only the temperature and the phonons' excitation changed, as in Ziman's formula, it rises by 0.351% per K at 300 K, and falls to 12.8 μΩ cm at 77 K, where that formula errs high. Half of the resistivity at 77 K comes from phonons under 12.0 meV.", "The mean free path, weighted by the current, is 2.04 nm. That is so short that a real crystal's resistivity would begin to saturate, below this value. A square wire 8 nm wide along c, the best of three directions at right angles, would have 60.4 μΩ cm, if its walls scatter every electron diffusely. Wires in other directions may differ: in our two tests on cubic metals, they gave up to 7% more in NiAl, and about twice as much in ReO₃.", "By Drude's formula, the resistivity is scaled from the plasma energy on the Fermi surface's mesh to the converged one. The mean free path isn't scaled, and its change with the mesh isn't given. With an eighth of the points on the mesh for the Fermi surface, the resistivity comes out within 1%, and the wire's differs by 1%. The full mesh's density of states is within 3% of the converged one. These numbers are from the run at 16, 47 and 94 Å. At q = (0.5, 0, 0) and q = (0.5, 0, 0.5) in the reciprocal axes of the cell that is given, where a distortion would double the primitive cell, the phonons are merely interpolated, so an instability there could be missed. The usual correction of the interpolated phonons, from a finer mesh of k-points, couldn't be had, so they are interpolated plainly, which can put λ a fifth or more off.", "The remaining notes are on the crystal's structure and ground state.", "Learned potentials relaxed some other structures of this formula and put them higher, and DFT didn't calculate them, so one may still be lower.", "The magnetic order is undecided, since the lowest states are too close to rank with confidence. DFT often gives a metal weak moments that the real one lacks, so this one's may not be real."]}, "run_times": {"this_property": ["r²SCAN single point, 2 runs (12 atoms): 8 s (75 k-points) and 18 s (600 k-points) on 4 vCPUs (AMD EPYC).", "r²SCAN relaxation (12 atoms, 245 k-points, 4 steps): 8 s on 16 vCPUs (AMD EPYC).", "r²SCAN DFPT electron–phonon coupling with its ground state, Boltzmann resistivity and Eliashberg equations, 2 runs (12 atoms, 18-point q-mesh, 3,888-point fine k- and q-mesh): 8.8 min (486 k-points) and 9.7 min (144 k-points) on 60 vCPUs (AMD EPYC).", "Together these used 18 vCPU-hours."]}}